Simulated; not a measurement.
{"formula": "SrAl2Te2Se2", "space_group": "Cccm", "property": "Bader charges", "method": {"name": "r²SCAN+rVV10, with Bader's analysis of the density", "program": "our DFT code", "known_error": "In our tests on over 100 crystals, our DFT code's and VASP's mean charges of an element differed by 0.01 e in the median, and by about 0.3 e at most, in perchlorates, where our DFT code's match a calculation with all the electrons."}, "notes": ["A Bader charge is not an oxidation state: in a salt it's usually smaller, and in an alloy it also counts how the atoms share the space.", "Our own script averages the atoms' charges, and gives any maximum of the density on a bond between two like atoms of a non-metal or metalloid to those atoms.", "The values leave out spin–orbit coupling.", "The remaining notes are on the crystal's structure and ground state.", "The gap in r²SCAN+rVV10 is typically 20 to 30% too narrow, by our tests."], "structure": {"cell": {"a": 6.496, "b": 11.502, "c": 11.281}, "sites": [["Sr", "4a", 0, 0, 0.25], ["Al", "8l", 0.0169, 0.2553, 0], ["Te", "8l", 0.2449, 0.9217, 0], ["Se", "8k", 0.25, 0.25, 0.1651]], "relaxed_in": "r²SCAN+rVV10", "starting_structure": "a calculated one, made by putting other elements into a structure from the Materials Project or the Crystallography Open Database and relaxing it with the learned potential PET-OMat"}, "values": {"mean_charges_e": {"Sr": 1.54, "Al": 2.13, "Te": -1.39, "Se": -1.51}, "mean_basin_volumes_Å3": {"Sr": 21.1, "Al": 6.9, "Te": 46.3, "Se": 40.1}}, "ground_state": {"method": "r²SCAN+rVV10", "program": "our DFT code", "energy_above_hull_meV_per_atom": 27, "magnetic_order": "none"}, "run_times": {"this_property": ["Our DFT code, r²SCAN+rVV10 single point with Bader charges (14 atoms, 108 k-points): 14 s on 16 vCPUs (AMD EPYC)."]}}